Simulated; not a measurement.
{"formula": "Y6IrAg5", "space_group": "Cmmm", "property": "orbital make-up of the electronic states", "method": {"name": "r²SCAN, with Löwdin's projections of the states", "program": "our DFT code", "known_error": "In our tests on 61 crystals, our DFT code and VASP agreed within 0.05 eV on a centre and 1 point on a share nine times in ten, but another choice of orbitals often changes a share by 10 to 60% of itself, and typically moves a centre by 0.1 eV, or by 0.3 for an early metal's d and 0.7 for a metal's p."}, "notes": ["Our DFT code projects the states on free atoms' orbitals, made orthogonal by Löwdin's method, and our own script averages over energy, so counts and shares are approximate.", "A shell's centre is the mean energy of the middle 80% of its filled states, over all its element's atoms, and its marks are the means around their 10% and 90% points. Its count includes its share of the bonds, so a formally empty shell has one too.", "Energies are from the Fermi level, and states are counted down to −12 eV, or −17 for Y 4d. A shell may have gaps between its marks, so its centre is a mean and needn't be a level. Weight in a distant band can pull a mark far out, and the centre too.", "Densities of states are of both spins, and are converged to about 5%, except beside narrow peaks and in dips. Those at the Fermi level are averaged over about 0.1 eV, so beside a steep edge they take in its tail.", "The rest of the states lies in shells that aren't named, such as most elements' outer s, or in no orbital, as between the atoms. Most metals' empty p shells aren't projected on, so their neighbours' counts and shares take in part of that weight.", "The d shell of Y is wide enough to take in part of the neighbours' states, so its weight in the filled states and at the Fermi level can be too high.", "These states are calculated without spin–orbit coupling, which would split Ir 5d."], "structure": {"cell": {"a": 5.053, "b": 15.205, "c": 7.214}, "sites": [["Y", "4k", 0, 0, 0.2349], ["Y", "8n", 0, 0.3411, 0.2432], ["Ir", "2b", 0.5, 0, 0], ["Ag", "2c", 0.5, 0, 0.5], ["Ag", "4i", 0, 0.1758, 0], ["Ag", "4j", 0, 0.1665, 0.5]], "relaxed_in": "r²SCAN", "starting_structure": "a calculated one from the Alexandria database"}, "values": {"filled_shells": {"Y 4d": {"electrons_per_atom": 2.1, "centre_eV": -2.04, "lower_mark_eV": -5.2, "upper_mark_eV": -0.3}, "Ir 5d": {"electrons_per_atom": 8.1, "centre_eV": -2.53, "lower_mark_eV": -3.2, "upper_mark_eV": -1.6}, "Ag 4d": {"electrons_per_atom": 9.7, "centre_eV": -5.24, "lower_mark_eV": -5.6, "upper_mark_eV": -4.7}}, "states_at_the_fermi_level_per_eV_per_atom": 0.64, "mean_states_per_eV_per_atom_in_ranges_from_the_fermi_level": {"−1.5 to 0 eV": 0.53, "−0.3 to 0 eV": 0.68, "0 to 0.3 eV": 0.61, "0 to 1.5 eV": 0.75}, "shares_at_the_fermi_level_percent": {"Y 4d": 63, "Ag 4d": 4, "Ir 5d": 4, "the rest": 29}, "states_at_the_fermi_level_per_eV_per_atom_of_its_element": {"Y 4d": 0.81, "Ir 5d": 0.28, "Ag 4d": 0.068}}, "ground_state": {"method": "r²SCAN", "program": "our DFT code", "energy_above_hull_meV_per_atom": 1, "magnetic_order": "none"}, "notes_on_the_results": {"notes": ["Within 1.5 eV of the Fermi level the density of states, per eV and atom and averaged over about 0.1 eV, is highest (1.27) at +0.80 eV. It stays above half of that from +0.48 to +1.03 eV. Within 1.5 eV of the Fermi level it is lowest (0.22) at the lower end of that range."]}, "run_times": {"this_property": ["Our DFT code, r²SCAN single point with density of states (12 atoms, 320 k-points, 1,764-point k-mesh for the density of states): 51 s on 16 vCPUs (AMD EPYC)."]}}